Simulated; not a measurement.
{"formula": "ReP3", "space_group": "Pnma", "property": "orbital make-up of the electronic states", "method": {"name": "r²SCAN, with Löwdin's projections of the states", "program": "our DFT code", "known_error": "In our tests on 61 crystals, our DFT code and VASP agreed within 0.05 eV on a centre and 1 point on a share nine times in ten, but another choice of orbitals often changes a share by 10 to 60% of itself, and typically moves a centre by 0.1 eV, or by 0.3 for an early metal's d and 0.7 for a metal's p."}, "notes": ["Our DFT code projects the states on free atoms' orbitals, made orthogonal by Löwdin's method, and our own script averages over energy, so counts and shares are approximate.", "A shell's centre is the mean energy of the middle 80% of its filled states, over all its element's atoms, and its marks are the means around their 10% and 90% points. Its count includes its share of the bonds, so a formally empty shell has one too.", "Energies are from the valence-band top, and states are counted down to −12 eV, or −17 for P 3p. A shell may have gaps between its marks, so its centre is a mean and needn't be a level. Weight in a distant band can pull a mark far out, and the centre too.", "The shares of the highest filled and the lowest empty state are means over any states that are degenerate with them. Those within 0.3 eV can differ, since a flatter band nearby can outweigh that state.", "The rest of the states lies in shells that aren't named, such as most elements' outer s, or in no orbital, as between the atoms. Most metals' empty p shells aren't projected on, so their neighbours' counts and shares take in part of that weight.", "These states are calculated without spin–orbit coupling, which would split Re 5d, and could mix or swap the make-up of the band edges.", "The remaining notes are on the crystal's structure and ground state.", "The ground state's two gaps alone don't show whether spin–orbit coupling has inverted the bands.", "With spin–orbit coupling a gap in r²SCAN is usually too narrow, unless the bands are inverted, so it needn't be nearer the real one than the gap without."], "caution": "The crystal's structure or ground state is in some doubt; see the notes after the results.", "structure": {"cell": {"a": 15.386, "b": 3.147, "c": 5.13}, "sites": [["Re", "4c", 0.1502, 0.25, 0.1505], ["P", "4c", 0.0129, 0.25, 0.3536], ["P", "4c", 0.2934, 0.25, 0.9789], ["P", "4c", 0.3821, 0.25, 0.323]], "relaxed_in": "r²SCAN", "starting_structure": "a calculated one from the Materials Project"}, "values": {"filled_shells": {"Re 5d": {"electrons_per_atom": 6.2, "centre_eV": -3.11, "lower_mark_eV": -6.9, "upper_mark_eV": -0.9}, "P 3p": {"electrons_per_atom": 3.4, "centre_eV": -5.12, "lower_mark_eV": -10.2, "upper_mark_eV": -2.2}}, "shares_within_0.3_eV_of_the_valence_band_top_percent": {"Re 5d": 72, "P 3p": 22, "the rest": 7}, "shares_within_0.3_eV_of_the_conduction_band_bottom_percent": {"P 3p": 47, "Re 5d": 40, "the rest": 14}, "shares_of_the_highest_filled_state_percent": {"Re 5d": 87, "P 3p": 10, "the rest": 3}, "shares_of_the_lowest_empty_state_percent": {"P 3p": 50, "Re 5d": 46, "the rest": 4}}, "ground_state": {"method": "r²SCAN", "program": "our DFT code", "energy_above_hull_meV_per_atom": 13, "magnetic_order": "none"}, "notes_on_the_results": {"notes": ["The remaining notes are on the crystal's structure and ground state.", "In r²SCAN, a gap as narrow as this crystal's is often half the real one, or less."]}, "run_times": {"this_property": ["Our DFT code, r²SCAN single point with density of states (16 atoms, 162 k-points, 792-point k-mesh for the density of states): 23 s on 16 vCPUs (AMD EPYC)."]}}